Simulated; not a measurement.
{"formula": "Ta3Si", "space_group": "I-4", "property": "Bader charges", "method": {"name": "r²SCAN, with Bader's analysis of the density", "program": "our DFT code", "known_error": "In our tests on over 100 crystals, our DFT code's and VASP's mean charges of an element differed by 0.01 e in the median, and by about 0.3 e at most, in perchlorates, where our DFT code's match a calculation with all the electrons."}, "notes": ["Sites are numbered by element in the order of the structure's list, and are given only where an element's atoms differ by 0.05 e or more.", "A Bader charge is not an oxidation state: in a salt it's usually smaller, and in an alloy it also counts how the atoms share the space.", "Our own script averages the atoms' charges, and gives any maximum of the density on a bond between two like atoms of a non-metal or metalloid to those atoms.", "Electrons between the atoms, as in an electride, count as an atom's unless the density has a maximum there.", "The values leave out spin–orbit coupling."], "values": {"mean_charges_e": {"Ta": 0.53, "Si": -1.59}, "charges_of_unlike_sites_e": {"Ta1": 0.7, "Ta2": 0.47, "Ta3": 0.42}, "mean_basin_volumes_Å3": {"Ta": 16.5, "Si": 17.8}}, "structure": {"cell": {"a": 10.256, "c": 5.116}, "sites": [["Ta", "8g", 0.019, 0.1419, 0.2415], ["Ta", "8g", 0.0841, 0.6006, 0.0144], ["Ta", "8g", 0.1864, 0.716, 0.497], ["Si", "8g", 0.0311, 0.2083, 0.7347]], "relaxed_in": "r²SCAN", "starting_structure": "a guess, made by putting other elements into another crystal's structure, and relaxing or resizing it with learned potentials"}, "ground_state": {"method": "r²SCAN", "program": "our DFT code", "energy_above_hull_meV_per_atom": 27, "magnetic_order": "none"}, "notes_on_the_results": {"notes": ["The remaining notes are on the crystal's structure and ground state.", "The crystal lies 27 meV per atom above another structure of this formula, one from the Materials Project in space group P4_2/n."]}, "run_times": {"this_property": ["Our DFT code, r²SCAN single point with Bader charges (16 atoms, 320 k-points): 32 s on 16 vCPUs (AMD EPYC)."]}}